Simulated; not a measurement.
{"formula": "Bi5O7I", "space_group": "Ibca", "property": "refractive index and optical absorption", "method": {"name": "r²SCAN with spin–orbit coupling, by independent particles, with the shift that would give HSE06's gap without the coupling, and without excitons, local fields or phonons", "program": "dft", "known_error": "In our tests it missed 15 measured gaps of compounds of Tl, Pb or Bi by 0.4 eV on average, mostly too low, and eight refractive indices were 4% too high."}, "notes": ["Each transition is smeared by 0.1 eV, which limits how well an onset is placed.", "The remaining notes are on the crystal's structure and ground state.", "Without spin–orbit coupling, a wide gap in r²SCAN+rVV10 of an oxide of Bi is typically within about 10% of the measured edge of absorption.", "With spin–orbit coupling a gap in r²SCAN+rVV10 is usually too narrow, so it needn't be nearer the real one than the gap without."], "caution": "The crystal's structure or ground state is in some doubt; see the notes after the results.", "structure": {"cell": {"a": 5.338, "b": 16.272, "c": 22.918}, "sites": [["Bi", "8e", 0, 0.25, 0.2001], ["Bi", "16f", 0.0285, 0.0737, 0.3112], ["Bi", "16f", 0.032, 0.081, 0.56], ["O", "8c", 0.2387, 0, 0.25], ["O", "16f", 0.0687, 0.064, 0.6511], ["O", "16f", 0.0891, 0.0426, 0.4484], ["O", "16f", 0.2238, 0.1702, 0.2548], ["I", "8e", 0, 0.25, 0.4131]], "relaxed_in": "r²SCAN+rVV10", "starting_structure": "a measured one from the Crystallography Open Database"}, "values": {"refractive_index_at_long_wavelengths": 2.38, "electronic_permittivity": 5.68, "refractive_index_at_589_nm": 2.52, "refractive_index_at_589_nm_by_polarisation": {"along a": 2.53, "along b": 2.55, "along c": 2.48}, "birefringence_at_long_wavelengths": 0.05, "birefringence_at_589_nm": 0.071, "abbe_number": 13, "onset_of_direct_absorption_at_1_per_μm_eV": 3.35, "onset_above_band_gap_eV": 0.27, "onset_of_direct_absorption_at_10_per_μm_eV": 3.64, "direct_absorption_at_589_nm_per_μm": 0, "efficiency_of_an_ideal_solar_cell_0.5_μm_thick_by_direct_absorption_percent": 2.1}, "ground_state": {"method": "r²SCAN+rVV10", "program": "dft", "energy_above_hull_meV_per_atom": 0, "magnetic_order": "none"}, "notes_on_the_results": {"notes": ["Every transition is moved up by 0.52 eV, which without the coupling would make the least direct gap 3.80 eV, as in HSE06. The coupling narrows r²SCAN's least direct gap by 0.62 eV, to 2.66 eV, which the shift makes 3.18 eV. It narrows r²SCAN's band gap by 0.62 eV, and the same change turns the 3.70 eV in HSE06 into 3.08 eV.", "Some polarisation reaches 1 per μm at 3.30 eV, and at 3.39 eV all of them do, a spread of 0.08 eV. By axis, it is first reached at 3.36 eV along a, 3.30 eV along b and 3.39 eV along c.", "Up to 10 eV, the mean ε₂, smoothed by 0.1 eV, has peaks of 7.8 at 5.0 eV and 6.4 at 7.4 eV.", "Sunlight (AM1.5G) offers 1.4 mA/cm² above the band gap of 3.08 eV, of which a film 500 nm thick on a mirror, with no reflection at its front, absorbs 0.8 by direct transitions. With only the radiative loss of a perfect absorber with that gap, a film's efficiency would be 2.1%.", "Without the coupling, by the same functional and shift, absorption would reach 1 per μm at 3.88 eV, which is 0.18 eV above its band gap of 3.70 eV; the index at 589 nm would be 2.44; the Abbe number would be 16.9; a film's efficiency would be 0.1%.", "The remaining notes are on the crystal's structure and ground state.", "The ground state's band edges weren't searched for again with spin–orbit coupling, so its gap with that may be too wide."]}, "run_times": {"this_property": ["r²SCAN single point, 2 runs (52 atoms): 19 s (12 k-points) and 5.5 min (48 k-points) on 4 vCPUs (AMD EPYC).", "r²SCAN single point with band energies (52 atoms, 12 k-points, bands at 49 k-points): 4 s on one H100 GPU.", "r²SCAN single point with band energies (52 atoms, 12 k-points, bands at 36 k-points): 39 s on 16 vCPUs (AMD EPYC).", "r²SCAN single point with band energies (52 atoms, 12 k-points, bands at 25 k-points): 76 s on 4 vCPUs (AMD EPYC 9R45).", "HSE06 single point with band energies (52 atoms, 3 k-points, bands at 8 k-points): 64 s on 32 vCPUs (Intel Xeon).", "r²SCAN+SOC single point with band energies (52 atoms, 12 k-points, with a search for the band edges over many further k-points): 39 s on 16 vCPUs (AMD EPYC).", "r²SCAN+SOC single point with independent-particle optics (52 atoms, 24 k-points, 192-point k-mesh for the optics, 920 bands): 36 min on 16 vCPUs (Intel Xeon).", "r²SCAN single point with independent-particle optics, 2 runs (52 atoms, 24 k-points, 460 bands): 1.8 min (12-point k-mesh for the optics, k·p interpolation between the k-points) and 4.5 min (192-point k-mesh for the optics) on 16 vCPUs (Intel Xeon).", "Together these used 13 vCPU-hours and 4 s of an H100."]}}